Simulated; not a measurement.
{"formula": "LaPt4Au", "space_group": "F-43m", "property": "electric field gradients and quadrupole couplings", "method": {"name": "r²SCAN", "program": "dft", "known_error": "These runs use's own PAW data, which differ from the ground state's."}, "notes": ["The gradients are for atoms at rest. Vzz is the tensor's principal value of largest size.", "Spin–orbit coupling is left out, which can move the gradients at and beside Pt and Au. In our tests it moved some heavy elements' by next to nothing, and Bi's in Bi₂Se₃ by over half.", "We haven't compared a gradient at Pt with measurement, so the known error doesn't cover it."], "values": {"sites": {"La": {"Vzz_1e21_V_per_m2": 0.0}, "Pt": {"Vzz_1e21_V_per_m2": -18.4, "asymmetry": 0.0, "Vzz_axis": "along ⟨111⟩"}, "Au": {"Vzz_1e21_V_per_m2": 0.0}}}, "structure": {"cell": {"a": 7.634}, "sites": [["La", "4a", 0, 0, 0], ["Pt", "16e", 0.6243, 0.6243, 0.6243], ["Au", "4c", 0.25, 0.25, 0.25]], "relaxed_in": "r²SCAN", "starting_structure": "a calculated one from the Alexandria database"}, "ground_state": {"method": "r²SCAN", "program": "dft", "energy_above_hull_meV_per_atom": 7, "magnetic_order": "none"}, "notes_on_the_results": {"notes": ["Among the atoms of Pt, Vzz lies along 4 different directions.", "By Löwdin's projections in the DFT code, Pt's d orbitals hold 8.97 electrons, and dxy + dx²−y² − (dxz + dyz)/2 − dz² is +0.20, with z along the axis of Vzz. These counts move charge from anions to cations, so they compare only between sites with like neighbours, and to about 0.03 electron. A positive imbalance makes Vzz more positive, but uneven p orbitals, which aren't counted, often outweigh it.", "The gradient at Pt is what is left of large parts that cancel."]}, "run_times": {"this_property": ["r²SCAN single point with electric field gradients (6 atoms, 15×15×15 k-mesh): 70 s on 4 vCPUs (Intel Xeon).", "r²SCAN single point with electric field gradients on a coarser k-mesh as a check (6 atoms, 12×12×12 k-mesh): 22 s on 4 vCPUs (Intel Xeon).", "r²SCAN single point (6 atoms, 9×9×9 k-mesh): 14 s on 4 vCPUs (AMD EPYC).", "Together these used 7.1 vCPU-minutes."]}}